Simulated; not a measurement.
{"formula": "C18H28N2Si2", "space_group": "P-1", "property": "Bader charges", "method": {"name": "r²SCAN+rVV10, with Bader's analysis of the density", "program": "our DFT code", "known_error": "In our tests on over 100 crystals, our DFT code's and VASP's mean charges of an element differed by 0.01 e in the median, and by about 0.3 e at most, in perchlorates, where our DFT code's match a calculation with all the electrons."}, "notes": ["Sites are numbered by element in the order of the structure's list, and are given only where an element's atoms differ by 0.05 e or more.", "A Bader charge is not an oxidation state: in a salt it's usually smaller, and in an alloy it also counts how the atoms share the space.", "Our own script averages the atoms' charges, and gives any maximum of the density on a bond between two like atoms of a non-metal or metalloid to those atoms.", "The remaining notes are on the crystal's structure and ground state.", "In a crystal of molecules, the gap in r²SCAN+rVV10 was typically 35 to 45% narrower than by G₀W₀ in our tests."], "values": {"mean_charges_e": {"N": -1.3, "H": 0.03, "Si": 2.92, "C": -0.23}, "charges_of_unlike_sites_e": {"H1": 0.03, "H2": 0.02, "H3": 0.02, "H4": 0.02, "H5": 0.02, "H6": 0.05, "H7": 0.03, "H8": 0.02, "H9": 0.07, "H10": 0.01, "H11": 0.02, "H12": 0.06, "H13": 0.01, "H14": 0.02, "C1": 0.55, "C2": -0.79, "C3": -0.02, "C4": -0.04, "C5": -0.69, "C6": -0.04, "C7": 0.57, "C8": -0.79, "C9": -0.78}, "mean_basin_volumes_Å3": {"N": 15.7, "H": 7.0, "Si": 4.6, "C": 11.6}}, "structure": {"cell": {"a": 6.045, "b": 6.302, "c": 13.579, "alpha": 78.02, "beta": 89.06, "gamma": 63.78}, "sites": [["N", "2i", 0.2523, 0.2033, 0.0468], ["H", "2i", 0.0009, 0.6438, 0.1961], ["H", "2i", 0.0278, 1.0112, 0.3512], ["H", "2i", 0.0828, 0.1955, 0.5892], ["H", "2i", 0.1677, 0.8177, 0.4694], ["H", "2i", 0.1718, 0.2765, 0.3972], ["H", "2i", 0.2873, 0.9213, 0.849], ["H", "2i", 0.3012, 0.5388, 0.1565], ["H", "2i", 0.2672, 0.5247, 0.7171], ["H", "2i", 0.3633, 0.5103, 0.9453], ["H", "2i", 0.2994, 0.4509, 0.5973], ["H", "2i", 0.4445, 0.2209, 0.4658], ["H", "2i", 0.4829, 0.8456, 0.1065], ["H", "2i", 0.407, 0.2178, 0.7081], ["H", "2i", 0.4595, 0.1556, 0.3452], ["Si", "2i", 0.3023, 0.5977, 0.3292], ["C", "2i", 0.0194, 0.3809, 0.0308], ["C", "2i", 0.0845, 0.8278, 0.3967], ["C", "2i", 0.1069, 0.9242, 0.1387], ["C", "2i", 0.1336, 0.8873, 0.8764], ["C", "2i", 0.1669, 0.6726, 0.1947], ["C", "2i", 0.1781, 0.6583, 0.9304], ["C", "2i", 0.2919, -0.0154, 0.0986], ["C", "2i", 0.3483, 0.2846, 0.3902], ["C", "2i", 0.3899, 0.3977, 0.6735]], "relaxed_in": "r²SCAN+rVV10", "starting_structure": "a measured one from the Crystallography Open Database"}, "ground_state": {"method": "r²SCAN+rVV10", "program": "our DFT code", "energy_above_hull_meV_per_atom": 158, "magnetic_order": "none"}, "notes_on_the_results": {"notes": ["The remaining notes are on the crystal's structure and ground state.", "Its volume ends 11% smaller than in the measured structure from which it began. The calculation leaves out thermal and zero-point expansion."]}, "run_times": {"this_property": ["Our DFT code, r²SCAN+rVV10 single point with Bader charges (50 atoms, 96 k-points): 48 s on 16 vCPUs (Intel Xeon)."]}}